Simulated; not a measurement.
{"formula": "NaEuCoH6", "space_group": "F-43m", "property": "optical response and colour of a metal", "method": {"name": "r²SCAN", "program": "dft", "known_error": "In our tests on 21 metals, its reflectance near 633 nm missed the measured one by 4 percentage points in the median, but by 19 to 28 in copper, TiN and AuAl₂, and in an earlier test by 38 in VN."}, "notes": ["The spectrum is that of independent particles, without local fields or spin–orbit coupling. The free electrons' damping isn't calculated, but taken as 0.1 eV. The transitions between bands are smeared by 0.1 eV, and their lifetimes, which would smooth peaks and dips, are left out.", "A reflectance is a flat surface's at normal incidence, and the colour is that of its mirror reflection in daylight. They and ε are means over polarisations. The film is free-standing and has that mean ε, and the sunlight is AM1.5G. The sphere is far smaller than the wavelength, and a value for a range is a mean over photon energy.", "These are the figures of the magnetic order that is given, and can change much with that order. The plasma energy and colour can be far off if the moments are false. r²SCAN misplaces the f levels of Eu, so the transitions from or to them are unreliable.", "The remaining notes are on the crystal's structure and ground state.", "r²SCAN can make the volume of a compound of divalent Eu 5% too small.", "r²SCAN can choose the wrong magnetic order in a metal."], "caution": "Some of these results are doubtful; see the notes after them.", "values": {"unscreened_plasma_energy_of_free_electrons_eV": null, "lowest_plasmon_eV": null, "interband_onset_eV": null, "reflectance_percent": {"450 nm": 14, "550 nm": 10, "633 nm": 9, "650 nm": 9}, "permittivity_at_633_nm": {"ε1": 3.3, "ε2": 0.84}, "interband_ε2": {"0.5 eV": 9.4, "0.75 eV": 4.3, "1 eV": 2.1, "1.25 eV": 1.3, "1.5 eV": 1.1, "2 eV": 0.76, "3 eV": 0.79, "5 eV": 2.7}, "colour_CIELAB": {"L*": 39, "a*": 1, "b*": -9, "C*": 9}, "sunlight_absorbed_by_an_opaque_piece_percent": 87, "daylight_through_a_10_nm_film_percent": 93, "absorption_of_a_small_sphere_in_water_um2_per_um3": {"400 to 700 nm": 2.4, "700 to 1350 nm": 4.6}, "mean_interband_ε2_from_800_to_2500_nm": 3.1}, "structure": {"cell": {"a": 7.095}, "sites": [["Na", "4a", 0, 0, 0], ["Eu", "4b", 0.5, 0.5, 0.5], ["Co", "4c", 0.25, 0.25, 0.25], ["H", "24g", 0.032, 0.25, 0.25]], "relaxed_in": "r²SCAN", "starting_structure": "a calculated one, made by putting other elements into a structure from the Materials Project or the Crystallography Open Database and relaxing it with the learned potential PET-OMat"}, "ground_state": {"method": "r²SCAN", "program": "dft", "energy_above_hull_meV_per_atom": 0, "magnetic_order": "ferromagnetic"}, "notes_on_the_results": {"notes": ["In this method it is a semimetal, whose few free carriers depend on how the Fermi level is smeared. Their plasma energy comes out about 0.4 eV, which is too rough to count as a value, and the plasmon gets none either.", "Up to 8 eV, the mean ε₂ of the transitions between bands has local peaks of 1.4 at 3.2 eV and 8.7 at 5.6 eV. It is already over 1 at 0.3 eV, the lowest energy that is looked at, so no onset is given. But it falls under 1 higher up. Counting only energies below 5 eV, it stays there longest from 1.90 eV, and that stretch ends at 3.06 eV.", "Between 0.5 and 5 eV, a small sphere of it in water absorbs with its most prominent peak at 0.76 eV, where its cross-section for each volume is 8.8 μm² per μm³ and ε is 1.1 + 4.2i. By 5 eV that cross-section has risen further, to 13. The sphere's plasmon needs ε₁ near −3.5 and a small ε₂.", "The remaining notes are on the crystal's structure and ground state.", "r²SCAN puts europium's filled 4f states too high, which often closes a gap, and then makes its magnetic order unreliable. In that functional the crystal's electrons nearly fill whole bands, so the real one may well be a semiconductor."]}, "run_times": {"this_property": ["r²SCAN single point with independent-particle optics (9 atoms, 1,024 k-points, 77 bands, k·p interpolation between the k-points, spin-polarised): 48 s on 4 vCPUs (Intel Xeon)."]}}